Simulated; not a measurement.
{"formula": "Ba3Mn2NbO9", "space_group": "C2/m", "property": "band gap", "method": {"name": "HSE06, without phonons or spin–orbit coupling", "program": "dft", "known_error": "In our tests on 44 magnetic insulators of 3d metals, HSE06 missed the measured gap, mostly an edge of absorption, by 0.7 eV on average, and was usually too wide."}, "notes": ["Whether the gap is direct is judged in the zone of the magnetic cell, which is twice as large as the crystal's primitive cell and folds its bands.", "The remaining notes are on the crystal's structure and ground state.", "r²SCAN+U can choose the wrong magnetic order, or give one to a crystal that really has none."], "caution": "The crystal's structure or ground state is in some doubt; see the notes after the results.", "structure": {"cell": {"a": 9.976, "b": 5.574, "c": 6.956, "beta": 92.64}, "sites": [["Ba", "2a", 0, 0, 0], ["Ba", "4i", 0.3325, 0, 0.6735], ["Mn", "4i", 0.3348, 0, 0.1582], ["Nb", "2c", 0, 0, 0.5], ["O", "2b", 0, 0.5, 0], ["O", "4e", 0.25, 0.25, 0], ["O", "4i", 0.1588, 0, 0.3417], ["O", "8j", 0.0852, 0.2549, 0.6701]], "relaxed_in": "r²SCAN+U (U = 1.7 eV on Mn)", "starting_structure": "a calculated one from the Alexandria database"}, "values": {"band_gap_eV": 1.75, "gap_type": "indirect, but nearly direct", "least_direct_gap_eV": 1.76, "sizes_of_the_largest_moments_within_atomic_spheres_μB": {"Mn": 3.11, "O": 0.18}}, "ground_state": {"method": "r²SCAN+U", "program": "dft", "energy_above_hull_meV_per_atom": 34, "band_gap_eV": 0.94, "magnetic_order": "antiferromagnetic"}, "notes_on_the_results": {"notes": ["The remaining notes are on the crystal's structure and ground state.", "The crystal's relaxation began in space group P-3m1 with 15 atoms in the primitive cell, and didn't keep that symmetry.", "Against the structure on which the magnetic orders were first compared, the lowest one's relaxation strains the crystal by up to 3.3% and shifts atoms by up to 0.09 Å."]}, "run_times": {"this_property": ["HSE06 single point with band energies (30 atoms, 18 k-points, bands at 9 k-points, spin-polarised): 76 s on 16 vCPUs (AMD EPYC)."]}}